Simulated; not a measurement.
{"formula": "BaZrBi2", "space_group": "R-3m", "property": "plasma frequency and Fermi velocity", "method": {"name": "r²SCAN+rVV10", "program": "The DFT code and BoltzTraP2 26.3.1", "known_error": "In our tests on 28 metals, its plasma frequencies missed the measured ones by 13% in the median and were mostly too high, most of all in the magnets Fe and FeSn, at 1.7 and 2.6 times the measured."}, "notes": ["BoltzTraP2 interpolated the bands from 169 irreducible k-points. The sums over the Fermi surface are at 300 K, without spin–orbit coupling. The plasma frequency is Drude's, unscreened. All electrons are taken to have one mean free path λ, which isn't calculated. Correlations that make electrons heavier are left out."], "values": {"plasma_frequency_eV": 2.19, "rms_fermi_velocity_1e5_m_per_s": 5.61, "resistivity_times_mean_free_path_1e-16_ohm_m2": 59.0, "lowest_plasma_frequency_eV": 1.89, "highest_plasma_frequency_eV": 2.33, "resistivity_times_mean_free_path_along_best_axis_1e-16_ohm_m2": 52.7, "resistivity_times_mean_free_path_along_worst_axis_1e-16_ohm_m2": 77.4}, "structure": {"cell": {"a": 4.436, "c": 23.899}, "sites": [["Ba", "3a", 0, 0, 0], ["Zr", "3b", 0, 0, 0.5], ["Bi", "6c", 0, 0, 0.235]], "relaxed_in": "r²SCAN+rVV10", "starting_structure": "a calculated one from the Alexandria database"}, "ground_state": {"method": "r²SCAN+rVV10", "program": "dft", "energy_above_hull_meV_per_atom": 22, "magnetic_order": "none"}, "notes_on_the_results": {"notes": ["The plasma frequency is 2.33 eV in the ab plane and 1.89 along c, with a root mean square of 2.19. On their own k-mesh, these sums have 0.20 states per eV and atom at the Fermi level.", "The resistivity times λ is 52.7 × 10⁻¹⁶ Ω m² in the ab plane and 77.4 along c, with a harmonic mean of 59.0.", "The remaining notes are on the crystal's structure and ground state.", "Spin–orbit coupling takes the ground state's density of states at the Fermi level from 0.20 to 0.26 per eV per atom."]}, "run_times": {"this_property": ["r²SCAN+rVV10 single point with band energies, 2 runs (4 atoms, 392 k-points): 12 s (bands at 66 k-points) and 15 s (bands at 169 k-points) on 4 vCPUs (AMD EPYC).", "r²SCAN+rVV10 single point with band energies (4 atoms, 392 k-points, bands at 320 k-points): 8 s on 16 vCPUs (AMD EPYC).", "BoltzTraP2, band interpolation and Boltzmann transport, 2 runs (4 atoms, 4 bands): 3 s (66 irreducible k-points) and 4 s (169 irreducible k-points) on 4 vCPUs (AMD EPYC).", "Together these used 4.4 vCPU-minutes."]}}